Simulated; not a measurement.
{"formula": "Rh2Ir", "space_group": "P-3m1", "property": "optical response and colour of a metal", "method": {"name": "r²SCAN", "program": "dft", "known_error": "In our tests on 21 metals, its reflectance near 633 nm missed the measured one by 4 percentage points in the median, but by 19 to 28 in copper, TiN and AuAl₂, and in an earlier test by 38 in VN."}, "notes": ["The spectrum is that of independent particles, without local fields or spin–orbit coupling. The free electrons' damping isn't calculated, but taken as 0.1 eV. The transitions between bands are smeared by 0.1 eV, and their lifetimes, which would smooth peaks and dips, are left out.", "A reflectance is a flat surface's at normal incidence, and the colour is that of its mirror reflection in daylight. They and ε are means over polarisations. The film is free-standing and has that mean ε, and the sunlight is AM1.5G. The sphere is far smaller than the wavelength, and a value for a range is a mean over photon energy.", "The lowest plasmon is taken as the first energy at which ε₁ rises through zero with an ε₂ under 2, or under 5 if that zero is sharp."], "caution": "The crystal's structure or ground state is in some doubt; see the notes after the results.", "values": {"unscreened_plasma_energy_of_free_electrons_eV": 9.58, "least_unscreened_plasma_energy_over_polarisations_eV": 9.12, "polarisation_of_plasmon_and_onset": "none, as they are those of the mean ε", "lowest_plasmon_eV": null, "interband_onset_eV": null, "reflectance_percent": {"450 nm": 77, "550 nm": 81, "633 nm": 80, "650 nm": 80}, "permittivity_at_633_nm": {"ε1": -34, "ε2": 37}, "interband_ε2": {"0.5 eV": 137, "0.75 eV": 75, "1 eV": 55, "1.25 eV": 47, "1.5 eV": 46, "2 eV": 35, "3 eV": 16, "5 eV": 4.0}, "plasmonic_quality_−ε1/ε2_at_633_nm": 0.92, "colour_CIELAB": {"L*": 92, "a*": -1, "b*": 3, "C*": 3}, "sunlight_absorbed_by_an_opaque_piece_percent": 17, "daylight_through_a_10_nm_film_percent": 9, "width_of_hyperbolic_range_eV": 0.0, "absorption_of_a_small_sphere_in_water_um2_per_um3": {"400 to 700 nm": 6.5, "700 to 1350 nm": 1.6}, "mean_interband_ε2_from_800_to_2500_nm": 64}, "structure": {"cell": {"a": 2.697, "c": 6.609}, "sites": [["Rh", "2d", "1/3", "2/3", 0.3325], ["Ir", "1a", 0, 0, 0]], "relaxed_in": "r²SCAN", "starting_structure": "a calculated one from the Alexandria database"}, "ground_state": {"method": "r²SCAN", "program": "dft", "energy_above_hull_meV_per_atom": 9, "magnetic_order": "none"}, "notes_on_the_results": {"notes": ["The free electrons' plasma energy is 9.58 eV (9.8 across c and 9.1 along c). The mean ε₁ first rises through zero at 8.76 eV, but with an ε₂ of 2.1 that is too damped to count as a plasmon. With such a loss a zero counts only if its width is under a fifth of its energy, and this one's width is 5.62 eV. The mean ε has no plasmon up to 24 eV.", "The mean ε₂ of the transitions between bands is already over 1 at 0.3 eV, the lowest energy that is looked at, so no onset is given.", "The absorption of a small sphere of it in water has no strong, clear peak between 0.5 and 5 eV, but rises to 71 μm² per μm³ by 5 eV. The sphere's plasmon needs ε₁ near −3.5 and a small ε₂.", "The remaining notes are on the crystal's structure and ground state.", "The crystal lies 9 meV per atom above another structure of this formula, one from Alexandria in space group Immm."]}, "run_times": {"this_property": ["r²SCAN single point with independent-particle optics (3 atoms, 1,701 k-points, 59 bands, k·p interpolation between the k-points): 44 s on 4 vCPUs (Intel Xeon)."]}}